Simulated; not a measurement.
{"formula": "Cs3U2NpSe9", "space_group": "P-3m1", "property": "Mössbauer parameters", "of": {"nucleus": "237Np"}, "method": {"name": "r²SCAN+rVV10", "program": "dft", "known_error": "In our tests its isomer shifts missed 6 measured ones by 6 mm/s on average, of a range of 92."}, "notes": ["The parameters are for atoms at rest. They are calculated with harder PAW data than usual. Velocities are for the γ ray of 59.54 keV.", "The isomer shift is against NpAl₂, from the density at the nucleus by a straight line that is fitted to the measured shifts of 6 sites. So few sites, of which only one is in a metal, make the known error itself unsure. The one of Np(VI) was missed by 16 mm/s when it was left out of the fit. We haven't compared this nucleus's calculated couplings with measured ones.", "Spin–orbit coupling is left out, which can move the gradients at and beside U and Np. In our tests it moved some heavy elements' by next to nothing, and Bi's in Bi₂Se₃ by over half.", "The remaining notes are on the crystal's structure and ground state.", "A partly filled 5f shell has several states in r²SCAN, and a calculation can end in one that is up to 0.1 eV per atom above the lowest, with another gap and another ranking of the magnetic orders.", "The ground state's moments on uranium and neptunium are the spins alone, without the orbital moments that spin–orbit coupling brings. The real moments on uranium and neptunium, and their order, may be quite different, or they may vanish.", "r²SCAN puts the filled 5f levels of uranium and neptunium too high and the empty ones too low, which can close a gap, and then makes its magnetic order unreliable.", "r²SCAN+rVV10 can give a metal moments that are too large, or that the real one lacks, and can choose the wrong order."], "caution": "Some of these results are doubtful; see the notes after them.", "structure": {"cell": {"a": 7.739, "c": 9.485}, "sites": [["Cs", "1a", 0, 0, 0], ["Cs", "2d", "1/3", "2/3", 0.3341], ["U", "2d", "1/3", "2/3", 0.8328], ["Np", "1b", 0, 0, 0.5], ["Se", "3e", 0.5, 0, 0], ["Se", "6i", 0.1681, 0.8319, 0.6694]], "relaxed_in": "r²SCAN+rVV10", "starting_structure": "a calculated one from the Alexandria database"}, "values": {"sites": {"Np": {"isomer_shift_mm_per_s": -3, "quadrupole_coupling_mm_per_s": null}}}, "ground_state": {"method": "r²SCAN+rVV10", "program": "dft", "energy_above_hull_meV_per_atom": 29, "magnetic_order": "ferromagnetic", "kind_of_order_is_decided_in_this_method": false}, "notes_on_the_results": {"notes": ["At Np the quadrupole coupling comes out as 3.02 mm/s in size. That isn't given as a value, since a coarser mesh of k-points changes it by 5.12 mm/s.", "No quadrupole coupling is given as a value, since the f shell may be partly filled, and this calculation can't be relied on for which of its orbitals are filled.", "No hyperfine field is given, since at Np it usually comes mostly from the 5f electrons' orbital moment, which needs spin–orbit coupling.", "The remaining notes are on the crystal's structure and ground state.", "The magnetic order is undecided, since the lowest states are too close to rank with confidence.", "Spin–orbit coupling takes the ground state's density of states at the Fermi level from 0.33 to 0.42 per eV per atom."]}, "run_times": {"this_property": ["r²SCAN+rVV10 single point with electric field gradients, 2 runs (15 atoms, spin-polarised, 800 eV cutoff): 4.3 min (243 k-points) and 21 min (525 k-points) on 16 vCPUs."]}}